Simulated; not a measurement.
{"formula": "SrIr4SnP2", "space_group": "P4/mmm", "property": "electric field gradients and quadrupole couplings", "method": {"name": "r²SCAN", "program": "dft", "known_error": "These runs use's own PAW data, which differ from the ground state's."}, "notes": ["The gradients are for atoms at rest. Vzz is the tensor's principal value of largest size. A coupling is the size of eQVzz/h, for the isotope's tabulated quadrupole moment Q (Stone, IAEA, INDC(NDS)-0833, 2021).", "Spin–orbit coupling is left out, which can move the gradients at and beside Ir and Sn. In our tests it moved some heavy elements' by next to nothing, and Bi's in Bi₂Se₃ by over half."], "caution": "Some of these results are doubtful; see the notes after them.", "values": {"sites": {"Sr": {"Vzz_1e21_V_per_m2": -6.57, "asymmetry": 0.0, "isotope": "87Sr", "quadrupole_coupling_size_MHz": 48.5, "highest_NQR_line_MHz": 8.08}, "Ir": {"Vzz_1e21_V_per_m2": 21.7, "asymmetry": 0.55, "Vzz_axis": "along c", "isotope": "191Ir", "quadrupole_coupling_size_MHz": 429, "highest_NQR_line_MHz": 225}, "Sn": {"Vzz_1e21_V_per_m2": -3.48, "asymmetry": 0.0}, "P": {"Vzz_1e21_V_per_m2": -0.62, "asymmetry": 0.0}}}, "structure": {"cell": {"a": 4.065, "c": 8.952}, "sites": [["Sr", "1a", 0, 0, 0], ["Ir", "4i", 0, 0.5, 0.2992], ["Sn", "1b", 0, 0, 0.5], ["P", "2h", 0.5, 0.5, 0.1837]], "relaxed_in": "r²SCAN", "starting_structure": "a calculated one from the Alexandria database"}, "ground_state": {"method": "r²SCAN", "program": "dft", "energy_above_hull_meV_per_atom": 60, "magnetic_order": "none"}, "notes_on_the_results": {"notes": ["By Löwdin's projections in the DFT code, Ir's d orbitals hold 8.14 electrons, and dxy + dx²−y² − (dxz + dyz)/2 − dz² is −0.19, with z along the axis of Vzz. These counts move charge from anions to cations, so they compare only between sites with like neighbours, and to about 0.03 electron. A positive imbalance makes Vzz more positive, but uneven p orbitals, which aren't counted, often outweigh it.", "The gradient at Ir is less sure than the known error says.", "At Sr, Sn and P, a coarser mesh of k-points may change the gradient by up to a quarter, or by 0.04 × 10²¹ V/m² where it is small."]}, "run_times": {"this_property": ["r²SCAN single point with electric field gradients (8 atoms, 2,700 k-points): 1.8 min on 4 vCPUs (Intel Xeon).", "r²SCAN single point with electric field gradients on a coarser k-mesh as a check (8 atoms, 1,210 k-points): 14 s on 4 vCPUs (Intel Xeon).", "r²SCAN single point (8 atoms, 576 k-points): 17 s on 4 vCPUs (AMD EPYC).", "Together these used 9.1 vCPU-minutes."]}}